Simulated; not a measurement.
{"formula": "La2PtAuAl6", "space_group": "P4mm", "property": "relaxed structure and formation energy", "method": {"name": "r²SCAN", "program": "dft", "known_error": "On alloys and other crystals with few anions or none in our tests, it missed measured formation enthalpies by 0.05 eV per atom and volumes by 1.5% on average. Its competing phases and elements may have used one too. Put on one zero, their energies agreed within 0.13 meV per atom in nine of ten, but about one magnetic run in fifty ended in another state."}, "notes": ["A learned potential took the relaxation's first steps, and DFT finished it. No distortion of lower symmetry was looked for, except any that an order of spins or orbitals brings, so the crystal may be unstable against one.", "The values with spin–orbit coupling rest on a further run, with no atom moved. All the others leave it out.", "The hull is built from a list of measured and predicted phases of these elements, in the same method. Most of those were relaxed by a learned potential and then loosely by DFT, which in a few left the potential's cell as it was.", "In our tests the cohesive energies of 22 transition metals missed by 0.4 eV per atom on average, and a compound carries its elements' errors in proportion.", "The states at the Fermi level are averaged over about 0.1 eV.", "A label such as La1 counts that element's sites, in the structure's order.", "The formation energy is relative to double hcp La, fcc Pt, fcc Au and fcc Al.", "Our list of phases has no other structure of this formula, so none was compared."], "structure": {"cell": {"a": 4.364, "c": 10.838}, "sites": [["La", "1a", 0, 0, 0], ["La", "1b", 0.5, 0.5, 0.492], ["Pt", "1a", 0, 0, 0.3524], ["Au", "1b", 0.5, 0.5, 0.8563], ["Al", "1a", 0, 0, 0.5797], ["Al", "1b", 0.5, 0.5, 0.0887], ["Al", "2c", 0.5, 0, 0.2406], ["Al", "2c", 0.5, 0, 0.7334]], "relaxed_in": "r²SCAN", "before_relaxation": {"source": "a guess, made by putting other elements into another crystal's structure, and relaxing or resizing it with learned potentials", "space_group": "P4mm", "cell": {"a": 4.407, "c": 10.63}, "sites": [["La", "1a", 0, 0, 0], ["La", "1b", 0.5, 0.5, 0.4916], ["Pt", "1a", 0, 0, 0.3507], ["Au", "1b", 0.5, 0.5, 0.8538], ["Al", "1a", 0, 0, 0.5813], ["Al", "1b", 0.5, 0.5, 0.0881], ["Al", "2c", 0.5, 0, 0.2417], ["Al", "2c", 0.5, 0, 0.7354]]}}, "values": {"formation_energy_eV_per_atom": -0.824, "energy_above_hull_meV_per_atom": 0, "cohesive_energy_eV_per_atom": 4.68, "band_gap_eV": 0.0, "states_at_fermi_level_per_eV_per_atom": 0.4, "unenhanced_sommerfeld_coefficient_mJ_per_K2_per_mol_of_atoms": 0.95, "density_g_per_cm3": 6.69, "volume_Å3_per_atom": 20.64, "magnetic_order": "none", "formation_energy_with_spin_orbit_eV_per_atom": -0.832, "band_gap_with_spin_orbit_eV": 0.0, "states_at_fermi_level_with_spin_orbit_per_eV_per_atom": 0.4, "dimensions_of_bonding": 3, "is_polar": true, "nearest_neighbours_Å": {"Pt–Al": 2.46, "Au–Al": 2.52, "La–Al": 3.23}, "neighbours": {"La1": "12 Al (4 at 3.23, 4 at 3.40 and 4 at 3.62 Å) and 4 Au at 3.46 Å", "La2": "12 Al (4 at 3.23, 4 at 3.41 and 4 at 3.49 Å) and 4 Pt at 3.44 Å", "Pt": "5 Al (1 at 2.46 and 4 at 2.50 Å) and 4 La at 3.44 Å", "Au": "5 Al (1 at 2.52 and 4 at 2.56 Å) and 4 La at 3.46 Å", "Al1": "1 Pt at 2.46 Å, 4 Al at 2.75 Å and 4 La at 3.23 Å", "Al2": "1 Au at 2.52 Å, 4 Al at 2.73 Å and 4 La at 3.23 Å", "Al3": "2 Pt at 2.50 Å, 6 Al (2 at 2.73 and 4 at 3.09 Å) and 4 La (2 at 3.40 and 2 at 3.49 Å) [distorted cuboctahedron]", "Al4": "2 Au at 2.56 Å, 6 Al (2 at 2.75 and 4 at 3.09 Å) and 4 La (2 at 3.41 and 2 at 3.62 Å) [distorted cuboctahedron]"}, "lowest_mixture_of_other_formulas": [{"formula": "La5Pt4AuAl15", "space_group": "I4mm", "share_of_atoms": 0.625, "formation_energy_eV_per_atom": -0.883, "structure_is_by_analogy": true}, {"formula": "LaAuAl3", "space_group": "I4mm", "share_of_atoms": 0.375, "formation_energy_eV_per_atom": -0.721, "structure_is_from": "the Materials Project"}], "energy_above_that_mixture_meV_per_atom": -2}, "notes_on_the_results": {"notes": ["The relaxed crystal is itself among the listed phases, one built by analogy with a form of La₂CuAuAl₆.", "No lower state came from starting with parallel or opposed spins."]}, "run_times": {"relaxation_and_ground_state": ["The learned potential PET-MAD, first guess at the structure, which DFT may not use (10 atoms): 15 s on 4 vCPUs (AMD EPYC).", "r²SCAN single point, 8 runs (10 atoms): from 12 s (192 k-points, light settings) to 24 s (192 k-points, spin-polarised, light settings) on 4 vCPUs (AMD EPYC), summing to 2.6 min.", "r²SCAN single point, 4 runs (20 atoms, spin-polarised, light settings): from 15 s (98 k-points) to 30 s (96 k-points) on 16 vCPUs (AMD EPYC), summing to 88 s.", "r²SCAN relaxation (10 atoms, 196 k-points, 6 steps): 10 s on 16 vCPUs (AMD EPYC).", "r²SCAN single point with band energies (10 atoms, 256 k-points, bands at 121 k-points): 14 s on 16 vCPUs (AMD EPYC).", "r²SCAN single point with density of states (10 atoms, 147 k-points, 1,176-point k-mesh for the density of states): 11 s on 16 vCPUs (AMD EPYC).", "r²SCAN+SOC single point with density of states (10 atoms, 147 k-points, 1,176-point k-mesh for the density of states): 38 s on 16 vCPUs (AMD EPYC).", "Together these used 54 vCPU-minutes."]}}